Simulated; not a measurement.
{"formula": "NiCrO(PO4)", "space_group": "C2/c", "property": "dielectric response", "method": {"name": "r²SCAN+U (U = 2.4 eV on Ni and 1 eV on Cr) finite displacements for the vibrations and the Born charges, by forces and Berry phases, and HSE06 perturbation theory for the electronic permittivity, at 0 K, in its magnetic order", "program": "dft", "known_error": "In our tests of this method on magnetic insulators in which HSE06 gave a value, most of them with a U, the electronic permittivity was typically 5% from the measured one (12 crystals, whose mean errors reached 10%), and the static one typically 7% (15, many measured at room temperature, whose mean errors reached 21%)."}, "notes": ["Perturbation theory here doesn't take r²SCAN with spin, so the electronic permittivity is HSE06's, on the same structure.", "The indices and the reflectance, at normal incidence, hold well below the gap and above the vibrations, and the polarisability is by Clausius and Mossotti's relation. A single permittivity is a mean over directions, and the single index and the reflectance follow from the mean electronic permittivity. The principal indices are listed lowest first, and the birefringence is their spread.", "Tensors have x along a and y in the plane of a and b, and a Born tensor is that of the atom at its site's listed position, with a row for each direction of the field. An element's sites are numbered in the structure's order.", "The listed frequencies are harmonic, at Γ and transverse, with each degenerate set given once. Stability away from Γ wasn't calculated.", "The remaining notes are on the crystal's structure and ground state.", "In our tests on oxides, the gap in r²SCAN with a U missed measured ones by 0.5 eV on average, and was about as often too wide as too narrow.", "r²SCAN+U can choose the wrong magnetic order, or give one to a crystal that really has none."], "caution": "The crystal's structure or ground state is in some doubt; see the notes after the results.", "values": {"static_permittivity": 7.65, "electronic_permittivity": 3.66, "ionic_permittivity": 3.99, "refractive_index": 1.91, "principal_refractive_indices": [1.88, 1.901, 1.96], "birefringence": 0.081, "reflectance_below_the_gap": 0.098, "electronic_polarisability_Å3_per_formula_unit": 9.59, "static_permittivity_tensor": [[7.5, 0, 0.59], [0, 7.19, 0], [0.59, 0, 8.28]], "electronic_permittivity_tensor": [[3.64, 0, 0.15], [0, 3.61, 0], [0.15, 0, 3.73]], "born_charges_e": [{"site": "Ni", "mean": 2.12, "tensor": [[2.1, 0.16, -0.13], [0.26, 2.28, -0.18], [-0.15, -0.14, 1.98]]}, {"site": "Cr", "mean": 3.44, "tensor": [[3.57, 0.34, 0.45], [0.1, 3.25, 0.26], [0.47, 0.47, 3.51]]}, {"site": "P", "mean": 4.26, "tensor": [[4.42, 0, -0.06], [0, 4.41, 0], [-0.05, 0, 3.95]]}, {"site": "O1", "mean": -2.04, "tensor": [[-1.56, 0, -0.6], [0, -1.42, 0], [-0.61, 0, -3.15]]}, {"site": "O2", "mean": -1.96, "tensor": [[-2.37, 0.63, 0.81], [0.61, -1.98, -0.64], [0.84, -0.69, -1.54]]}, {"site": "O3", "mean": -1.93, "tensor": [[-1.9, -0.54, -0.64], [-0.55, -2.28, -0.81], [-0.68, -0.83, -1.61]]}], "infrared_active_frequencies_cm-1": [140, 142, 177, 185, 189, 211, 274, 278, 282, 299, 339, 365, 378, 393, 402, 420, 464, 500, 534, 549, 567, 630, 634, 1007, 1025, 1036, 1041], "permittivity_that_each_adds": [0.01, 0.03, 0.06, 0.04, 0.05, 0.06, 0.04, 0.01, 0.56, 0.03, 0.22, 0.3, 0.07, 0.07, 0.14, 0.03, 0.47, 0.27, 0.01, 0.05, 0.62, 0.06, 0.05, 0.2, 0.07, 0.28, 0.21], "other_optical_frequencies_cm-1": [125, 132, 206, 304, 327, 347, 353, 421, 427, 515, 548, 623, 629, 630, 1034, 1050, 1055, 1089], "highest_polar_longitudinal_frequency_cm-1": 1167}, "structure": {"cell": {"a": 7.515, "b": 7.532, "c": 7.095, "beta": 121.72}, "sites": [["Ni", "4a", 0, 0, 0], ["Cr", "4c", 0.25, 0.25, 0], ["P", "4e", 0, 0.3778, 0.25], ["O", "4e", 0, 0.8623, 0.25], ["O", "8f", 0.0672, 0.2552, 0.1259], ["O", "8f", 0.1874, 0.4977, 0.4005]], "relaxed_in": "r²SCAN+U (U = 2.4 eV on Ni and 1 eV on Cr)", "starting_structure": "a calculated one from the Materials Project"}, "ground_state": {"method": "r²SCAN+U", "program": "dft", "energy_above_hull_meV_per_atom": 0, "magnetic_order": "ferrimagnetic"}, "notes_on_the_results": {"notes": ["Of the 3.99 that the ions add to the mean permittivity, 0.62 comes from the vibration at 567 cm⁻¹ (kinetic energy 84% O), 0.56 from that at 282 cm⁻¹ (48% Cr and 40% O) and 0.47 from that at 464 cm⁻¹ (79% O and 15% Cr). The polar vibrations' mean frequency, weighted by what each adds and taken over inverse squares, is 399 cm⁻¹. That leaves out those under 185 cm⁻¹, which together add only 0.10.", "The lowest optical vibration's kinetic energy is 95% O, and the highest one's 67% O and 33% P.", "The structure's symmetry forbids piezoelectricity.", "For comparison, the crystal was relaxed again and calculated wholly in PBEsol, with a U of 2.8 eV on Cr and 6.2 eV on Ni. Its volume there is the same. Its gap on the k-mesh is then 2.06 eV. That gives a mean electronic permittivity of 4.25 and a static one of 8.24, with the lowest vibration at 121 cm⁻¹. That relaxation, and any run in PBEsol with phonons or Berry phases, count in this record's times, but not in its values.", "The remaining notes are on the crystal's structure and ground state.", "In rougher runs, whose k-points may differ, another magnetic order lies only 1.0 meV per Ni or Cr atom above the one that is given, and has a gap in r²SCAN+U that is about 0.5 eV wider."]}, "run_times": {"this_property": ["r²SCAN+U finite-difference Γ-point phonons with their ground state (16 atoms, 75 k-points, spin-polarised): 3.7 min on 16 vCPUs (AMD EPYC).", "r²SCAN+U single point with Berry-phase polarisation, 27 runs (16 atoms, 144 k-points, spin-polarised): 15 to 43 s each on 16 vCPUs (AMD EPYC), summing to 15 min.", "HSE06 single point (16 atoms, 32 k-points, spin-polarised): 25 s on 16 vCPUs (AMD EPYC).", "HSE06 DFPT permittivity and Born charges with their ground state (16 atoms, 32 k-points, further k-points of its own for the field's response, spin-polarised): 9.7 min on 16 vCPUs (Intel Xeon).", "PBEsol+U single point (16 atoms, 60 k-points, spin-polarised): 14 s on 4 vCPUs (AMD EPYC).", "PBEsol+U single point (16 atoms, 243 k-points, spin-polarised): 12 s on 16 vCPUs (AMD EPYC).", "PBEsol+U relaxation (16 atoms, 60 k-points, spin-polarised, 5 steps): 12 s on 16 vCPUs (AMD EPYC).", "PBEsol+U single point with band energies, 2 runs (16 atoms, 243 k-points, spin-polarised): 9 s (bands at 5 k-points) and 15 s (bands at 127 k-points) on 16 vCPUs (AMD EPYC).", "PBEsol+U DFPT Γ-point phonons, permittivity and Born charges with their ground state (16 atoms, 100 k-points, further k-points of its own for the field's response, spin-polarised): 88 s on 16 vCPUs (AMD EPYC).", "Together these used 8.2 vCPU-hours."]}}